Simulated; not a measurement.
{"formula": "BaRh", "space_group": "R-3m", "property": "electron–phonon coupling and superconductivity", "method": {"name": "An attempt at harmonic phonons and their coupling to the electrons by linear response in r²SCAN, without spin–orbit coupling", "program": "dft", "known_error": "In our tests, several metals that have been made had an imaginary phonon in PBEsol, and of the 48 that didn't, three had one in r²SCAN."}, "notes": ["The run wasn't on the structure given, but on the one to which it relaxes again in r²SCAN without dispersion forces or moments.", "The remaining notes are on the crystal's structure and ground state.", "r²SCAN+rVV10 can give a metal moments that are too large, or that the real one lacks, and can choose the wrong order."], "caution": "The crystal's structure or ground state is in some doubt; see the notes after the results.", "values": {"electron_phonon_coupling_lambda": null, "superconducting_temperature_K": null}, "structure": {"cell": {"a": 4.386, "c": 25.394}, "sites": [["Ba", "6c", 0, 0, 0.0817], ["Rh", "6c", 0, 0, 0.3332]], "relaxed_in": "r²SCAN+rVV10", "starting_structure": "a calculated one from the Alexandria database"}, "ground_state": {"method": "r²SCAN+rVV10", "program": "dft", "energy_above_hull_meV_per_atom": 11, "magnetic_order": "ferromagnetic"}, "notes_on_the_results": {"notes": ["No value is given. The ground state has moments, which a run in PBEsol didn't keep, and this calculation is of the crystal without them.", "In r²SCAN it has an imaginary harmonic phonon, of 11.2i meV at Γ. The crystal may distort, or be held by its atoms' own motion, or the functional may be wrong. Over the two modes of that frequency, Rh has 100% of the atoms' mean square displacement. That displacement is 100% in the plane of a and b. Of the mean square motion between Rh and its nearest neighbours (Rh), 50% is along the bonds and the rest across them.", "The remaining notes are on the crystal's structure and ground state.", "The ground state leaves out spin–orbit coupling, which is strong on Rh, and can change or remove the moments, and with them the order and any gap."]}, "run_times": {"this_property": ["r²SCAN single point (4 atoms, 81 k-points): 6 s on 4 vCPUs (Intel Xeon).", "r²SCAN relaxation (4 atoms, 338 k-points, 6 steps): 19 s on 4 vCPUs (Intel Xeon).", "r²SCAN relaxation (4 atoms, 1,350 k-points, 4 steps): 15 s on 16 vCPUs (Intel Xeon).", "r²SCAN DFPT electron–phonon coupling with its ground state, Boltzmann resistivity and Eliashberg equations, stopped early after an imaginary phonon (4 atoms, 128 k-points, 16-point q-mesh): 72 s on 16 vCPUs (Intel Xeon).", "Together these used 25 vCPU-minutes."]}}